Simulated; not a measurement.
{"reaction": "Si(SiMe3)4 → Si(SiMe3)3 + SiMe3", "what": "Loss of SiMe3 from tetrakis(trimethylsilyl)silane as a radical, in the gas", "ligands": {"SiMe3": "trimethylsilyl"}, "about": "Each species is calculated as one uncharged molecule in vacuum, in its lowest form found, whatever its form in a real solid, liquid or vapour. Molecules are chosen to fill series, and some have never been made.", "series": ["Loss of SiMe3 from M(SiMe3)4 as a radical, in the gas", "Loss of X from SiX4 as a radical, in the gas", "Loss of SiMe3 from Si(SiMe3)Z3 as a radical, in the gas"], "method": {"program": "The DFT code, in Gaussian basis sets, with all electrons and scalar relativity (X2C).", "structures": "Shapes, conformers and spins were searched with the learned potential OrbMol-v2. The lowest few of each spin were then relaxed in PBE0-D3(BJ), which also gave the harmonic vibrations. That used x2c-TZVPPall on C and H, and the energies' basis on other atoms.", "energies": "Single points on those structures, each with a search for lower electronic states, in x2c-TZVPPall (quadruple zeta from K on) with added diffuse functions, and with no counterpoise correction. Open shells are unrestricted, and so is a singlet where that lowers it. Each species has the spin that is lowest in ωB97M-V, which is the main method. ωB97M(2) is a double hybrid.", "thermal_terms": "An ideal gas at 1 bar, of rigid rotors with PBE0-D3(BJ)'s unscaled harmonic vibrations. The entropy of modes under about 100 cm⁻¹ is damped by Grimme's formula. Only one conformer counts, so entropies and free energies of floppy molecules are rough. All the methods share these terms, and the spin–orbit shift.", "charges_and_bond_orders": "Intrinsic charges and spin populations come from the DFT code's own form of intrinsic atomic orbitals, and bond orders are Wiberg–Mayer indices in similar orbitals.", "spin_orbit_coupling": "Only degenerate radicals' first-order lowering is counted, from their PBE0 orbitals, or for a free atom from the DFT code's built-in PBE atom."}, "check_against_measurements": "On 36 measured main-group bond enthalpies (nearly all to H, halogens or alkyls, and none of them to Ga or In), ωB97M-V is off by a mean of 10 kJ/mol (3.1%), and passes the marks that were set beforehand. Its changes between like molecules are 18% off, and 40 of the 40 clear ones have the right sign. The other methods' mean errors are PBE0-D3(BJ) 4.7% on 39, r²SCAN-D4 5.4% on 39, ωB97M(2) 3.3%, CCSD(T) 3.3% on 38. Cases that the two ωB97M functionals were probably fitted to don't count for those.", "check_of_the_search": "Of 139 random reactions that were searched again, with 2.5 times the effort and other random starts, 0 of 263 species and 2 of 32 saddles came out over 4 kJ/mol lower. The largest fall in a barrier was 41 kJ/mol (13%). The reaction enthalpies moved by a mean of 0.1 kJ/mol (0.04%). That leaves out 1 whose repeat hadn't ended.", "products_less_reactants": {"enthalpy_at_298_K_kJ_per_mol": {"ωB97M-V": 333.3, "PBE0-D3(BJ)": 316.0, "r²SCAN-D4": 297.6, "ωB97M(2)": 329.2}, "agreement": "The 4 values agree on its sign. They span 36 kJ/mol, or 11% of ωB97M-V's.", "its_parts_kJ_per_mol": {"ωB97M-V electronic energy": 341.0, "spin–orbit shift": 0.0, "PBE0-D3(BJ) zero-point energy": -8.9, "heating to 298 K": 1.2}, "PBE0-D3(BJ)_entropy_at_298_K_J_per_mol_K": 224, "ωB97M-V_Gibbs_energy_at_1_bar_kJ_per_mol": {"298 K": 266, "500 K": 220, "700 K": 175}, "D3(BJ)_dispersion's_part_of_PBE0's_value_kJ_per_mol": 39.2}, "the_broken_bond_in_PBE0-D3(BJ)": {"ligand": "SiMe3", "distances_Å": {"Si–Si": 2.345}, "bond_order": 0.93, "relaxed_force_constant_N_per_m": 160, "ligand's_intrinsic_charge_e": 0.07, "ligand's_Bader_charge_e": 0.04, "electronic_energy_to_part_the_unrelaxed_fragments_kJ_per_mol": 327, "their_relaxation_afterwards_kJ_per_mol": {"the rest": -4, "the ligand": -1}}, "ceilings_on_the_rate": {"method": "A rough ceiling, as no path was searched: the equilibrium constant, times the rate at which the two products would rejoin if every collision of hard spheres 5 Å across did so, and at most kT/h. A barrier to rejoining, a change of spin or the need to line up makes the real rate lower, perhaps by powers of ten. It's the forward rate alone, in the high-pressure limit, so a small molecule at a reactor's pressure can be far slower, and a surface far faster. The rates aren't checked against measurements, and an error of 10 kJ/mol changes one 8-fold at 300 °C. The methods share their entropies, whose error can be tenfold too, and isn't in the spread.", "200 °C": {"log10_of_the_rate_per_s": {"ωB97M-V": -15.3, "PBE0-D3(BJ)": -13.4, "r²SCAN-D4": -11.3, "ωB97M(2)": -14.8}, "spread_across_methods_in_powers_of_ten": 3.9, "in_ωB97M-V": {"set_by": "the products' parting", "ΔH_kJ_per_mol": 331, "log10_of_the_prefactor_of_exp(−ΔH/RT)_per_s": 21.3}}, "300 °C": {"log10_of_the_rate_per_s": {"ωB97M-V": -8.9, "PBE0-D3(BJ)": -7.3, "r²SCAN-D4": -5.6, "ωB97M(2)": -8.5}, "spread_across_methods_in_powers_of_ten": 3.2, "in_ωB97M-V": {"set_by": "the products' parting", "ΔH_kJ_per_mol": 330, "log10_of_the_prefactor_of_exp(−ΔH/RT)_per_s": 21.2}}, "400 °C": {"log10_of_the_rate_per_s": {"ωB97M-V": -4.4, "PBE0-D3(BJ)": -3.0, "r²SCAN-D4": -1.6, "ωB97M(2)": -4.1}, "spread_across_methods_in_powers_of_ten": 2.8, "in_ωB97M-V": {"set_by": "the products' parting", "ΔH_kJ_per_mol": 328, "log10_of_the_prefactor_of_exp(−ΔH/RT)_per_s": 21.1}}}, "species": [{"species": "Si(SiMe3)4", "name": "tetrakis(trimethylsilyl)silane", "formula": "C12H36Si5", "spin": "singlet", "starts_relaxed": {"by the learned potential": 32, "by DFT, until clearly higher": 1}, "in_PBE0-D3(BJ)": {"bonds_to_the_centre": [{"ligand": "SiMe3", "count": 4, "distances_Å": {"Si–Si": 2.345}, "bond_order": 0.93, "relaxed_force_constant_N_per_m": 160, "ligand's_intrinsic_charge_e": 0.07}], "angles_degrees": {"Si–Si–Si": [109, 110]}, "centre's_charge_e": {"intrinsic": -0.28, "Bader": -0.15}, "dipole_moment_D": 0.0, "highest_filled_level_eV": -6.72, "orbital_gap_eV": 6.39, "zero_point_energy_kJ_per_mol": 1177.7, "entropy_at_298_K_J_per_mol_K": 803, "strongest_harmonic_infrared_bands_[cm⁻¹,km/mol]": [[848, 331], [858, 851], [1275, 149], [3041, 137], [3121, 168]], "atoms_Å": "Si 0.000 0.000 0.000; C 3.397 -0.141 0.735; Si 2.007 1.105 0.500; C 2.477 2.272 -0.900; C 1.825 2.107 2.082; H 4.326 0.366 1.011; H 3.583 -0.703 -0.183; H 3.157 -0.858 1.522; H 1.726 3.054 -1.030; H 2.569 1.737 -1.847; H 3.434 2.757 -0.691; H 1.010 2.829 2.002; H 2.745 2.658 2.296; H 1.616 1.460 2.936; C -1.203 -2.260 -2.356; Si 0.409 -1.696 -1.567; C 1.219 -3.175 -0.733; C 1.554 -1.070 -2.923; H -1.911 -2.609 -1.602; H -1.022 -3.081 -3.055; H -1.677 -1.447 -2.909; H 1.452 -3.951 -1.467; H 2.149 -2.890 -0.237; H 0.561 -3.613 0.020; H 1.136 -0.193 -3.421; H 1.713 -1.844 -3.679; H 2.530 -0.792 -2.519; C -1.511 3.132 0.101; Si -1.537 1.532 -0.889; C -3.277 0.819 -0.833; C -1.108 1.925 -2.678; H -2.257 3.834 -0.283; H -0.535 3.617 0.042; H -1.731 2.949 1.154; H -3.991 1.513 -1.286; H -3.597 0.636 0.195; H -3.335 -0.127 -1.374; H -0.093 2.320 -2.765; H -1.174 1.034 -3.305; H -1.797 2.672 -3.084; C 0.479 -1.775 2.955; Si -0.883 -0.943 1.957; C -1.678 0.388 3.023; C -2.187 -2.230 1.532; H 1.228 -1.051 3.282; H 0.064 -2.253 3.846; H 0.989 -2.540 2.367; H -2.520 0.856 2.508; H -2.053 -0.040 3.957; H -0.963 1.173 3.276; H -2.988 -1.797 0.929; H -1.755 -3.059 0.968; H -2.633 -2.641 2.442"}}, {"species": "Si(SiMe3)3", "name": "tris(trimethylsilyl)silicon", "formula": "C9H27Si4", "spin": "doublet", "⟨S²⟩_in_ωB97M-V": 0.753, "starts_relaxed": {"by the learned potential": 32, "by DFT, until clearly higher": 2}, "in_PBE0-D3(BJ)": {"bonds_to_the_centre": [{"ligand": "SiMe3", "count": 3, "distances_Å": {"Si–Si": 2.336}, "bond_order": 0.95, "relaxed_force_constant_N_per_m": 160, "ligand's_intrinsic_charge_e": 0.08}], "angles_degrees": {"Si–Si–Si": [114]}, "centre's_charge_e": {"intrinsic": -0.22}, "centre's_intrinsic_spin_population": 0.94, "dipole_moment_D": 0.38, "highest_filled_level_eV": -5.34, "orbital_gap_eV": 3.08, "zero_point_energy_kJ_per_mol": 881.3, "entropy_at_298_K_J_per_mol_K": 690, "strongest_harmonic_infrared_bands_[cm⁻¹,km/mol]": [[848, 396], [858, 536], [1265, 152], [3040, 98], [3121, 111]], "atoms_Å": "Si 0.000 0.000 0.000; C -2.677 -0.102 -2.172; Si -1.209 0.994 -1.735; C -0.128 1.200 -3.257; C -1.848 2.678 -1.197; H -3.330 -0.247 -1.309; H -2.348 -1.086 -2.511; H -3.268 0.350 -2.974; H 0.722 1.852 -3.047; H 0.264 0.239 -3.596; H -0.700 1.641 -4.078; H -2.402 3.153 -2.012; H -2.520 2.592 -0.341; H -1.027 3.340 -0.915; C -2.686 0.050 2.163; Si -0.843 0.437 2.135; C -0.592 2.244 2.585; C 0.023 -0.643 3.407; H -2.872 -0.994 1.903; H -3.230 0.674 1.451; H -3.101 0.233 3.158; H 0.470 2.498 2.604; H -1.010 2.455 3.573; H -1.080 2.901 1.863; H -0.358 -0.431 4.409; H 1.100 -0.464 3.409; H -0.141 -1.703 3.204; C -0.895 -3.328 0.115; Si 0.560 -2.237 -0.375; C 0.940 -2.514 -2.195; C 2.058 -2.722 0.650; H -1.134 -3.213 1.174; H -0.663 -4.382 -0.065; H -1.788 -3.074 -0.459; H 0.074 -2.286 -2.820; H 1.216 -3.557 -2.372; H 1.768 -1.884 -2.525; H 2.304 -3.776 0.495; H 2.930 -2.126 0.372; H 1.874 -2.570 1.715"}}, {"species": "SiMe3", "name": "trimethylsilyl radical", "formula": "C3H9Si", "smiles": "C[Si](C)C", "spin": "doublet", "⟨S²⟩_in_ωB97M-V": 0.751}], "run_times": ["search over shapes, conformers and spins, with the learned potential OrbMol-v2, 3 runs (13 to 53 atoms): 19 to 108 s each on 4 vCPUs (AMD EPYC, Intel Xeon).", "PBE0-D3(BJ) relaxations and vibrations, in the DFT code (53 atoms): 372 s on 32 vCPUs (AMD EPYC).", "single points in four functionals, with PBE0's charges and bond orders, in the DFT code (53 atoms): 349 s on 32 vCPUs (AMD EPYC).", "PBE0-D3(BJ) relaxations and vibrations, in the DFT code (40 atoms): 516 s on 16 vCPUs (AMD EPYC).", "single points in four functionals, with PBE0's charges and bond orders, in the DFT code (40 atoms): 238 s on 16 vCPUs (AMD EPYC).", "PBE0-D3(BJ) relaxations and vibrations, in the DFT code (13 atoms): 36 s on 4 vCPUs (AMD EPYC).", "single points in four functionals, with PBE0's charges and bond orders, in the DFT code (13 atoms): 38 s on 4 vCPUs (AMD EPYC).", "PBE0-D3(BJ) single points of the two unrelaxed fragments, in the DFT code (40 atoms): 15 s on 16 vCPUs (AMD EPYC)."]}